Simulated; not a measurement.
{"formula": "Sr2PdCuIn4", "space_group": "Amm2", "property": "plasma frequency and Fermi velocity", "method": {"name": "r²SCAN", "program": "The DFT code and BoltzTraP2 26.3.1", "known_error": "In our tests on 28 metals, its plasma frequencies missed the measured ones by 13% in the median and were mostly too high, most of all in the magnets Fe and FeSn, at 1.7 and 2.6 times the measured."}, "notes": ["BoltzTraP2 interpolated the bands from 9178 irreducible k-points. The sums over the Fermi surface are at 300 K, without spin–orbit coupling. The plasma frequency is Drude's, unscreened. All electrons are taken to have one mean free path λ, which isn't calculated. Correlations that make electrons heavier are left out."], "structure": {"cell": {"a": 7.804, "b": 4.466, "c": 11.335}, "sites": [["Sr", "2a", 0, 0, 0], ["Sr", "2b", 0.5, 0, 0.1126], ["Pd", "2a", 0, 0, 0.2775], ["Cu", "2b", 0.5, 0, 0.8318], ["In", "4c", 0.1989, 0, 0.7139], ["In", "4c", 0.3085, 0, 0.4008]], "relaxed_in": "r²SCAN", "starting_structure": "a calculated one from the Open Quantum Materials Database"}, "values": {"plasma_frequency_eV": 4.21, "rms_fermi_velocity_1e5_m_per_s": 6.51, "resistivity_times_mean_free_path_1e-16_ohm_m2": 19.5, "lowest_plasma_frequency_eV": 3.79, "highest_plasma_frequency_eV": 4.45, "resistivity_times_mean_free_path_along_best_axis_1e-16_ohm_m2": 17.3, "resistivity_times_mean_free_path_along_worst_axis_1e-16_ohm_m2": 22.2}, "ground_state": {"method": "r²SCAN", "program": "dft", "energy_above_hull_meV_per_atom": 37, "magnetic_order": "none"}, "notes_on_the_results": {"notes": ["The plasma frequency is 4.45 eV along b, 4.36 along a and 3.79 along c, with a root mean square of 4.21. On their own k-mesh, these sums have 0.39 states per eV and atom at the Fermi level.", "The resistivity times λ is 17.3 × 10⁻¹⁶ Ω m² along b, 19.5 along a and 22.2 along c, with a harmonic mean of 19.5."]}, "run_times": {"this_property": ["r²SCAN single point with band energies (8 atoms, 240 k-points, bands at 83 k-points): 31 s on 4 vCPUs (AMD EPYC).", "r²SCAN single point with band energies, 15 runs (8 atoms, 240 k-points): from 18 s (bands at 201 k-points) to 59 s (bands at 1,835 k-points) on 16 vCPUs (AMD EPYC), summing to 9.8 min.", "BoltzTraP2, band interpolation and Boltzmann transport, 4 runs (8 atoms, 6 bands): from 7 s (83 irreducible k-points) to 18 s (1,212 irreducible k-points) on 4 vCPUs (AMD EPYC), summing to 40 s.", "BoltzTraP2, band interpolation and Boltzmann transport, 2 runs (8 atoms, 6 bands): 51 s (3,285 irreducible k-points) and 6.0 min (9,178 irreducible k-points) on 32 vCPUs (AMD EPYC).", "Together these used 6.3 vCPU-hours."]}}